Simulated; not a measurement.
{"formula": "Rb2AgRuBr6", "space_group": "C2/m", "property": "relaxed structure and formation energy", "method": {"name": "r²SCAN+rVV10", "program": "dft"}, "notes": ["The hull is built from a list of measured and predicted phases of these elements, in the same method. Most of those were relaxed by a learned potential and then loosely by DFT, which in a few left the potential's cell as it was.", "In our tests the cohesive energies of 22 transition metals missed by 0.4 eV per atom on average, and a compound carries its elements' errors in proportion.", "A label such as Br1 counts that element's sites, in the structure's order.", "The formation energy is relative to bcc Rb, fcc Ag, hcp Ru and solid Br₂.", "Our list of phases has no other structure of this formula, so none was compared.", "Its gap is called direct or indirect in the zone of the magnetic cell, which is twice as large as the crystal's primitive cell and folds its bands.", "Without a U, the gap in r²SCAN+rVV10 of a compound with moments on an open d shell can be several times too narrow.", "The calculation leaves out spin–orbit coupling, which is strong on Ru, and can change or remove the moments, and with them the order and any gap.", "r²SCAN+rVV10 can choose the wrong magnetic order, or give one to a crystal that really has none."], "values": {"formation_energy_eV_per_atom": -1.052, "energy_above_hull_meV_per_atom": 23, "cohesive_energy_eV_per_atom": 3.09, "band_gap_eV": 0.56, "gap_is_direct": false, "least_direct_gap_eV": 0.58, "density_g_per_cm3": 4.7, "volume_Å3_per_atom": 30.38, "magnetic_order": "antiferromagnetic", "kind_of_order_is_decided_in_this_method": true, "net_moment_μB_per_formula_unit": 0.0, "dimensions_of_bonding": 3, "is_polar": false, "nearest_neighbours_Å": {"Ru–Br": 2.53, "Ag–Br": 2.77, "Rb–Br": 3.47}, "neighbours": {"Rb": "9 Br at 3.47 to 3.65 Å", "Ag": "6 Br (2 at 2.77 and 4 at 2.87 Å) [AgBr₆ octahedron, angles 77 to 103°]", "Ru": "6 Br (4 at 2.53 and 2 at 2.55 Å) [RuBr₆ octahedron]", "Br1": "1 Ru at 2.55 Å, 1 Ag at 2.77 Å (Ru–Br–Ag 80°) and 3 Rb (1 at 3.50 and 2 at 3.65 Å)", "Br2": "1 Ru at 2.53 Å, 1 Ag at 2.87 Å (Ru–Br–Ag 79°) and 3 Rb (1 at 3.47, 1 at 3.60 and 1 at 3.62 Å)"}, "shortest_distances_of_other_pairs_Å": {"Ag–Ru": 3.43}, "lowest_mixture_of_other_formulas": [{"formula": "Rb3Ru2Br9", "space_group": "P6_3/mmc", "share_of_atoms": 0.7, "formation_energy_eV_per_atom": -1.126, "structure_is_by_analogy": true}, {"formula": "AgBr", "space_group": "Fm-3m", "share_of_atoms": 0.15, "formation_energy_eV_per_atom": -0.436, "structure_is_from": "the Materials Project"}, {"formula": "Rb2AgBr3", "space_group": "Pnma", "share_of_atoms": 0.15, "formation_energy_eV_per_atom": -1.481, "structure_is_from": "the Materials Project"}], "energy_above_that_mixture_meV_per_atom": 23}, "structure": {"cell": {"a": 12.351, "b": 7.291, "c": 6.865, "beta": 100.67}, "sites": [["Rb", "4i", 0.3311, 0, 0.2548], ["Ag", "2a", 0, 0, 0], ["Ru", "2c", 0, 0, 0.5], ["Br", "4i", 0.1672, 0, 0.7807], ["Br", "8j", 0.0865, 0.2445, 0.3177]], "relaxed_in": "r²SCAN+rVV10", "before_relaxation": {"source": "a calculated one, made by putting other elements into a structure from the Materials Project or the Crystallography Open Database and relaxing it with the learned potential PET-OMat", "space_group": "P-3m1", "cell": {"a": 7.621, "c": 7.073}, "sites": [["Rb", "2d", "1/3", "2/3", 0.3251], ["Ag", "1a", 0, 0, 0], ["Ru", "1b", 0, 0, 0.5], ["Br", "6i", 0.1553, 0.8447, 0.7118]]}}, "notes_on_the_results": {"notes": ["A learned potential took the first steps in at least one of the crystal's relaxations, and DFT finished the one that gave this structure. No distortion of lower symmetry was looked for, except any that an order of spins or orbitals brings, so the crystal may be unstable against one.", "The crystal's relaxation began in space group P-3m1 with 10 atoms in the primitive cell, and didn't keep that symmetry.", "Through its 6 Br, Ag shares faces with 2 Ru. Through its 6 Br, Ru shares faces with 2 Ag. That count leaves out Rb."], "on_the_method": {"known_error": "On compounds with a large volume per atom in our tests, it missed measured formation enthalpies by 0.06 eV per atom and volumes by 1.7% on average. Its competing phases and elements may have used any of our builds. Put on one zero, their energies agreed within 0.13 meV per atom in nine of ten, but about one magnetic run in fifty ended in another state."}}, "run_times": {"relaxation_and_ground_state": ["r²SCAN+rVV10 single point, 6 runs (10 atoms): from 17 s (80 k-points, light settings) to 32 s (36 k-points, spin-polarised) on 4 vCPUs (Intel Xeon), summing to 2.7 min.", "r²SCAN+rVV10 single point, 13 runs (spin-polarised): from 9 s (20 atoms, 24 k-points) to 49 s (20 atoms, 72 k-points) on 16 vCPUs, summing to 5.2 min.", "r²SCAN+rVV10 relaxation, 3 runs (10 atoms, spin-polarised): from 41 s (150 k-points, 2 steps) to 58 s (80 k-points, 5 steps) on 16 vCPUs, summing to 2.5 min.", "r²SCAN+rVV10 single point, 8 runs (10 atoms, spin-polarised): from 27 s (72 k-points, light settings) to 68 s (36 k-points) on 4 vCPUs (Intel Xeon), summing to 4.7 min.", "r²SCAN+rVV10 single point, 3 runs (spin-polarised): from 14 s (20 atoms, 36 k-points, light settings) to 24 s (10 atoms, 384 k-points) on 16 vCPUs, summing to 55 s.", "r²SCAN+rVV10 relaxation, 5 runs (spin-polarised): from 13 s (10 atoms, 72 k-points, 2 steps) to 33 s (20 atoms, 36 k-points, 8 steps) on 16 vCPUs, summing to 2.2 min.", "r²SCAN+rVV10 single point, 15 runs (spin-polarised): from 24 s (10 atoms, 48 k-points, light settings) to 3.9 min (20 atoms, 108 k-points) on 4 vCPUs (Intel Xeon), summing to 20 min.", "r²SCAN+rVV10 single point, 3 runs (20 atoms, spin-polarised): from 53 s (96 k-points) to 2.8 min (108 k-points) on 16 vCPUs (Intel Xeon), summing to 6.1 min.", "r²SCAN+rVV10 relaxation, 3 runs (20 atoms, 36 k-points, spin-polarised): from 39 s to 1.7 min (both of those: 2 steps) on 16 vCPUs (Intel Xeon), summing to 3.3 min.", "r²SCAN+rVV10 single point with band energies, 3 runs (20 atoms, 108 k-points, spin-polarised): from 57 s (bands at 15 k-points) to 2.8 min (bands at 30 k-points) on 16 vCPUs (Intel Xeon), summing to 6.3 min.", "Together these used 8.9 vCPU-hours."]}}